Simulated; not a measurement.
{"formula": "MgSnN2", "space_group": "Pna2_1", "property": "band gap's change with temperature", "method": {"name": "the non-adiabatic theory of Allen, Heine and Cardona, with r²SCAN's electrons and harmonic phonons from displaced atoms in a supercell, and a learned potential's thermal expansion", "program": "VASP 6.6.1, with our DFT code for the Born charges, the electronic permittivity and the expansion's effect on the gap; UPET 0.3.1 for the learned potentials; phonopy 4.13.0 to test the phonons; and our own scripts for the force constants, the longest polar waves, Fröhlich's estimate and the expansion", "known_error": "In our tests on tetrahedral group IV, III–V and II–VI semiconductors, 12 slopes near 300 K were typically 12% off measurement, mostly too gentle, and 15 zero-point shifts 40% off (most against the values in Miglio et al., arXiv:2011.12765), mostly too large in size, but other crystals may err far more: in LiH the method missed nearly all of the gap's measured fall from 0 to 300 K."}, "notes": ["Each shift, and each change of the cell, is from the static crystal, whose atoms are at rest. A band edge's shift is positive upward in energy. The edges' wave vectors are the ground state's, and a real or warm crystal may order its valleys otherwise. Excitons, spin–orbit coupling and the phonons' anharmonicity are left out.", "The thermal expansion is by the quasi-harmonic approximation to first order, in the learned potential PET-OMAD, on a structure that the potential relaxed and DFT didn't. Its strains are put on the cell that is given, and DFT gives their effect on the gap.", "Such potentials' expansions are typically 10 to 20% off measurement, and sometimes far more, and they often err on which axis expands more.", "The phonons were calculated in one supercell, of 64 atoms and with one wave vector for its electrons, and interpolated to a mesh of 12×12×14, with a correction for longer polar waves.", "A broadening of the levels by 20 meV leaves the polar phonons' part of the slope unsure by about 20%, and usually too steep.", "The interpolation has the atoms' dipoles but not their quadrupoles, which overstates the piezoelectric coupling to sound, and can steepen the gap's fall by a few hundredths of a meV/K.", "The real gap of some compounds of divalent Sn widens with warming. If this is such a crystal, even the slope's sign may be wrong. After our tests, and with our DFT code, this method gave PbTe +0.03 meV/K in all and −0.08 at a fixed lattice, against a measured +0.3 to +0.5 (quoted in arXiv:1809.02643).", "Fröhlich's binding, αħω, is what the field of the polar phonons alone would give a carrier at its band edge, and is only for comparison. Its mass is the square of the mean of √m over directions and over the edge's bands, a polar phonon's energy from the edge.", "The gap at 300 K is the ground state's gap without spin–orbit coupling plus the shift, so it has that gap's error.", "The remaining notes are on the crystal's structure and ground state.", "The gap in r²SCAN is typically 20 to 30% too narrow, by our tests."], "values": {"slope_at_300_K_meV_per_K": -0.39, "zero_point_shift_meV": -208, "shift_at_300_K_meV": -271, "change_from_0_to_300_K_meV": -63, "band_gap_at_300_K_in_r²SCAN_eV": 1.31, "by_vibrations_at_a_fixed_lattice": {"slope_at_300_K_meV_per_K": -0.33, "zero_point_shift_meV": -173, "shift_at_300_K_meV": -229}, "by_thermal_expansion": {"slope_at_300_K_meV_per_K": -0.06, "zero_point_shift_meV": -35, "shift_at_300_K_meV": -41}, "valence_edge_at_a_fixed_lattice": {"at": "Γ", "slope_at_300_K_meV_per_K": 0.19, "zero_point_shift_meV": 107, "shift_at_300_K_meV": 140}, "conduction_edge_at_a_fixed_lattice": {"at": "Γ", "slope_at_300_K_meV_per_K": -0.14, "zero_point_shift_meV": -66, "shift_at_300_K_meV": -89}, "frohlich_coupling": {"hole": 1.1, "electron": 0.43}, "frohlich_binding_meV": {"hole": 93, "electron": 35}, "frohlich_mass_m_e": {"hole": 1.3, "electron": 0.19}, "mean_electronic_permittivity": 5.5, "mean_static_permittivity": 9.5, "mean_polar_phonon_meV": 83, "mean_phonon_meV": 49, "rms_displacement_along_one_axis_pm": {"N": {"0 K": 5.2, "300 K": 7.1}, "Mg": {"0 K": 5.0, "300 K": 7.3}, "Sn": {"0 K": 3.2, "300 K": 6.2}}, "volume_change_in_a_learned_potential_percent": {"0 K": 0.76, "300 K": 0.88}, "axes_change_at_300_K_in_a_learned_potential_percent": {"a": 0.4, "b": 0.28, "c": 0.2}}, "measured": ["Measured on MgSnN2 (alloy, Fm-3m): band gap 2.3 eV."], "structure": {"cell": {"a": 5.913, "b": 6.878, "c": 5.477}, "sites": [["Mg", "4a", 0.0831, 0.1246, 0], ["Sn", "4a", 0.0834, 0.6257, 0.0029], ["N", "4a", 0.0788, 0.6221, 0.382], ["N", "4a", 0.0852, 0.1276, 0.3843]], "relaxed_in": "r²SCAN", "starting_structure": "a calculated one from the Materials Project"}, "ground_state": {"method": "r²SCAN", "program": "our DFT code", "energy_above_hull_meV_per_atom": 0, "band_gap_eV": 1.58, "band_gap_with_spin_orbit_eV": 1.58, "magnetic_order": "none"}, "notes_on_the_results": {"notes": ["A second learned potential, PET-MAD, gives its own expansion, likewise of a structure that it relaxed, which moves the gap by −32 meV at 0 K and −40 meV at 300 K, with a slope of −0.062 meV/K.", "Halving that mesh moves the shifts at 0 and 300 K by 16 and 12 meV, and the slope by 0.03 meV/K.", "In VASP's runs for the vibrations, the gap between the wave vectors of the ground state's edges is 1.59 eV before any shift."]}, "run_times": {"this_property": ["Our DFT code, r²SCAN single point, 8 runs (16 atoms): from 15 s to 20 s (both of those: 160 k-points) on 4 vCPUs (AMD EPYC), summing to 2.4 min.", "Our DFT code, r²SCAN DFPT permittivity and Born charges with their ground state (16 atoms, 72 k-points, 294-point k-mesh for the density and further k-points of its own for the field's response): 92 s on 16 vCPUs (Intel Xeon).", "The learned potential PET-OMAD, relaxation, and quasi-harmonic phonons in supercells (16-atom unit cell): 2.2 min on 4 vCPUs (Intel Xeon).", "Our DFT code, r²SCAN single point with band energies, 7 runs (16 atoms, 48 k-points, bands at 42 k-points): 12 to 18 s each on 4 vCPUs (AMD EPYC), summing to 1.8 min.", "The learned potential PET-MAD, relaxation, and quasi-harmonic phonons in supercells (16-atom unit cell): 3.0 min on 4 vCPUs (Intel Xeon)."]}}